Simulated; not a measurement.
{"formula": "C13H11FeNO", "space_group": "P-1", "property": "spin–orbit splittings at the band edges", "method": {"name": "r²SCAN with spin–orbit coupling", "program": "dft", "known_error": "In our tests on 11 semiconductors with no atom heavier than tellurium, r²SCAN's split-off energies were typically 5% under the measured ones (in Carrier and Wei, arXiv:cond-mat/0403409), while its gaps are usually too narrow, and its spin splittings have had only one test against measurement (Sakano et al., arXiv:1205.3005)."}, "notes": ["The bands, and so the gap, were made self-consistent with spin–orbit coupling, with no atom moved.", "The crystal has an inversion, which with time reversal keeps every level twofold, so no band's spins are split.", "Coordinates of k are in the reciprocal axes of the conventional cell.", "The remaining notes are on the crystal's structure and ground state.", "In a crystal of molecules, the gap in r²SCAN+rVV10 was typically 35 to 45% narrower than by G₀W₀ in our tests."], "structure": {"cell": {"a": 5.645, "b": 6.819, "c": 13.834, "alpha": 96.8, "beta": 99.26, "gamma": 105.46}, "sites": [["N", "2i", 0.1572, 0.3093, 0.026], ["H", "2i", -0.027, 0.2348, 0.6676], ["H", "2i", 0.0394, 0.8276, 0.7156], ["H", "2i", 0.1197, 0.6214, 0.5689], ["H", "2i", 0.114, 0.8637, 0.5394], ["H", "2i", 0.143, 0.9282, 0.2069], ["H", "2i", 0.1531, 0.4285, 0.8593], ["H", "2i", 0.1718, 1.0046, 0.9091], ["H", "2i", 0.2164, 0.5069, 0.2936], ["H", "2i", 0.2638, 0.7122, 0.4706], ["H", "2i", 0.3253, 0.8395, 0.0453], ["H", "2i", 0.3577, 0.2779, 0.5733], ["Fe", "2i", 0.4182, 0.1949, 0.7692], ["C", "2i", 0.165, 0.3225, 0.6999], ["C", "2i", 0.2285, 0.8943, 0.758], ["C", "2i", 0.2277, 0.7569, 0.5436], ["C", "2i", 0.2581, 0.4206, 0.8008], ["C", "2i", 0.3027, 0.3946, 0.0977], ["C", "2i", 0.2982, 0.9885, 0.8598], ["C", "2i", 0.3377, 0.9722, 0.2013], ["C", "2i", 0.3705, 0.3424, 0.6501], ["C", "2i", 0.4052, 0.5478, 0.2804], ["C", "2i", 0.4354, 0.9287, 0.1156], ["C", "2i", 0.4547, 0.9163, 0.7195], ["C", "2i", 0.4739, 0.4975, 0.1866], ["C", "2i", 0.4713, 0.8538, 0.6164], ["O", "2i", 0.3249, 0.1229, 0.4084]], "relaxed_in": "r²SCAN+rVV10", "starting_structure": "a measured one from the Crystallography Open Database"}, "values": {"r²SCAN_gap_without_the_coupling_eV": 2.65, "r²SCAN_gap_with_the_coupling_eV": 2.63, "valence_top_at": "near k = (0.04, 0.29, −0.25)", "conduction_bottom_at": "near k = (0.25, −0.42, 0.33)", "valence_spin_splitting_meV": 0, "valence_spin_splitting_coefficient_α_eV_Å": 0, "conduction_spin_splitting_meV": 0, "conduction_spin_splitting_coefficient_α_eV_Å": 0}, "ground_state": {"method": "r²SCAN+rVV10", "program": "dft", "energy_above_hull_meV_per_atom": 240, "magnetic_order": "none"}, "notes_on_the_results": {"notes": ["Without the coupling, the valence edge at the zone-boundary point k = (0, 0.5, −0.5) has three levels within 46 meV. With it, the second pair of levels there lies 6.4 meV lower than the first, and the third 99 meV lower. The closest fit to one threefold level has a split-off energy of 88 meV. That doesn't count as a value, since without the coupling another level lies only 5.4 meV beyond them, and may be among those pairs.", "Without the coupling, the conduction edge isn't a threefold level that lies clear of the other bands, so it gets no split-off energy."]}, "run_times": {"this_property": ["r²SCAN single point, 2 runs (54 atoms): 4 s (24 k-points) and 16 s (96 k-points) on 16 vCPUs (AMD EPYC).", "r²SCAN single point with band energies, 2 runs (54 atoms, 24 k-points): 15 s (bands at 84 k-points) and 17 s (bands at 88 k-points) on 16 vCPUs (AMD EPYC).", "r²SCAN+SOC single point with band energies (54 atoms, 24 k-points, with a search for the band edges over many further k-points): 20 s on 16 vCPUs (AMD EPYC).", "Together these used 19 vCPU-minutes."]}}